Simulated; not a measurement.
{"film": "amorphous TiSi₂O₆", "guest": "Sb", "charge": "+3", "method": "Plane-wave PAW DFT in our DFT code, at Γ, in fixed periodic cells with one added atom of the guest. Many starts were proposed by a learned potential, and r²SCAN found every structure here, with a cutoff of 330 eV, coarse grids and a held total spin. Energies are single points at those structures, with a free spin and the program's search for lower electronic states, in r²SCAN, r²SCAN+rVV10 and PBEsol at 570 eV, and in HSE06 and DD-PBE0 at 510 eV. (The cutoffs are smooth, and the program's warnings quote their upper ends, 10% higher.) Another method may prefer another site, spin or path than r²SCAN's. DD-PBE0 is PBE0 with 1/ε∞ of exact exchange, here 0.37. A full shell with a wide gap was tested for a magnetic state only in r²SCAN. There is no spin–orbit coupling, and no thermal or zero-point term. A cell's highest filled and lowest empty Kohn–Sham levels are given where they lie at the guest, shifted for its images, which can put them outside the gap.", "cells": "The film is modelled by 5 periodic cells, with no surface, which were chosen from 8 for a low energy and a wide gap. They were quenched from the melt, with springs to keep hot anions from pairing: 3 by the learned potential NEP89, under 1 GPa, at a median of about 10 K/ps and 2 by the learned potential PET-MAD-S 1.6 at a median of about 300 K/ps. The learned potential PET-MAD-S 1.6 then annealed each briefly and kept whichever of 210 or more local disturbances lowered it, and r²SCAN+rVV10 relaxed it to zero stress. This record uses 2 of them.", "check_against_measurements": "This film and charge haven't been checked. In the method's main check, which it missed, singly charged ions' barriers in SiO₂ and As₂Se₃ were about a quarter too low. Six looser comparisons were from 56% too low to 31% too high, and four disputed or doubtful measurements were missed by factors of 2 to 9.", "known_errors": "Cells' barriers scatter by a median 21% of their mean. A missed chain leaves a barrier too high, and a missed site too low. Searched twice as hard from another seed, 11 barriers under 2.8 eV moved by a mean of 7% (37% at worst). Higher ones are usually too high: 11 moved by a mean of 12% (39% at worst), mostly downwards. The RPA, at r²SCAN's structures, differed from 113 full shells' barriers by a mean of 4%, and VASP's r²SCAN from 14 barriers by 1%. In cells four times as large, 9 barriers at charge +1 moved by a mean of 1.4%, and 3 other saddles weren't found again. Real films have rarer and deeper traps, and other defects, than a few small cells do.", "film_alone": {"atoms_in_a_cell": {"O": 72, "Si": 24, "Ti": 12}, "density_g_per_cm3": 2.47, "r²SCAN_permittivity_at_Γ_as_a_median_of_three_cells": {"static": 5.7, "optical": 2.7}, "gap_at_Γ_eV": {"r²SCAN": 3.78, "r²SCAN+rVV10": 3.78, "PBEsol": 3.38, "HSE06": 5.08, "DD-PBE0": 7.1}}, "definitions": "A cell's barrier is the highest top on the lowest chain of hops found that takes the guest from its lowest site to a site at least 10 Å away, and counts from the lowest site. The search, in r²SCAN, pulled the guest from the low sites in many directions, ran elastic bands between some of them, converged the saddles that mattered, and relaxed to both sides of each. The other methods were run only at the first site and r²SCAN's one or two highest tops, so they can miss their own highest. It's that atom's own barrier, with no field and no other defect. The charge is the whole cell's, and the barrier has no correction for its images. The film's strain energy is that of its atoms as they stand, with the guest taken away, over the untouched film. Its lasting change compares the last site with the first, each emptied and relaxed. Two of the film's atoms count as bonded up to 0.33 Å over their covalent radii's sum, unless both are Si, Ge, B or P and they share two or more N, O or C neighbours. A bond is listed as broken or made only if their distance also changes by over 0.5 Å, and a metal's contacts with metals, Si or Ge aren't listed.", "this_charge's_mean_energy_over_the_stablest_at_mid-gap_eV": {"r²SCAN": 0.0, "HSE06": 0.0}, "methods_spread_percent_of_r²SCAN's": 12, "methods_agree_on_the_cells'_order": true, "rates": {"about": "log₁₀ of the rate a second of such a move, from each method's mean barrier, with an assumed prefactor of 10¹³ a second, no field, and the film and the charge unchanged. An error of 0.2 eV is 1.5 powers of ten at 400 °C.", "100 °C": {"r²SCAN": -27.1, "r²SCAN+rVV10": -27.0, "PBEsol": -22.7, "HSE06": -26.7, "DD-PBE0": -27.4, "r²SCAN's_slowest_and_fastest_cells": [-32.0, -22.2]}, "400 °C": {"r²SCAN": -9.2, "r²SCAN+rVV10": -9.2, "PBEsol": -6.8, "HSE06": -9.0, "DD-PBE0": -9.4, "r²SCAN's_slowest_and_fastest_cells": [-12.0, -6.5]}}, "by_cell": {"cell 1": {"search": "5 paths that a learned potential proposed, 203 pulls and 11 bands met 112 sites and 27 converged saddles, in 7,750 force calls, of which the last 3,828 gained little or nothing.", "r²SCAN": {"lowest_site": {"film's_bonds_changed": {"broken": {"Ti–O": 3}, "made": {"Ti–O": 5}}, "neighbours_Å": "O 1.92, O 2.03, O 2.10", "guest's_Bader_charge_e": 2.07, "cell's_moment_μB": 0, "highest_filled_level": {"over_the_film's_valence_edge_eV": -1.6, "share_on_the_guest": 0.22}, "film's_strain_energy_eV": 6.71, "atoms_within_3.6_Å_of_the_guest_xyz": "O -1.77 -0.75 0.01; O 0.57 -0.70 1.82; O 0.61 -1.94 -0.51; O 1.28 -0.30 -2.31; Si 0.79 -1.83 -2.14; O 1.68 1.72 1.68; O -2.10 1.84 -1.15; Si 1.37 0.20 2.96; Ti 0.78 -3.01 1.38; Si -3.29 -0.76 0.56; O -0.68 -1.98 -2.81"}, "highest_top": {"distance_from_the_lowest_site_Å": 5.0, "film's_bonds_changed_since_then": {"broken": {"Ti–O": 6}, "made": {"Ti–O": 7}}, "neighbours_Å": "O 1.87, O 2.12, O 2.54, O 2.59", "guest's_Bader_charge_e": 2.01, "cell's_moment_μB": 0, "film's_strain_energy_eV": 7.65, "atoms_within_3.6_Å_of_the_guest_xyz": "O 0.59 -0.41 1.72; O -1.61 -1.31 0.43; O -1.17 1.85 1.28; O 2.58 -0.07 0.20; O 0.60 2.62 -0.74; O -1.50 -1.04 -2.14; Ti 2.12 0.70 2.02; O 0.04 -2.99 -0.98; Ti -1.69 -2.56 -1.17; Ti -0.35 3.41 0.61; Si -2.01 -2.27 1.73"}, "hops": [{"top_eV": 2.38, "neighbours_at_the_top_Å": "O 1.95, O 2.01, O 2.19", "next_site_eV": 0.88, "neighbours_there_Å": "O 1.95, O 2.04, O 2.05, O 2.54", "guest_moves_Å": 3.2, "film's_largest_move_Å": 0.5, "lesser_sites_passed": 2}, {"top_eV": 2.03, "neighbours_at_the_top_Å": "O 1.94, O 2.01, O 2.03, O 2.64", "next_site_eV": 1.17, "neighbours_there_Å": "O 1.96, O 1.99, O 2.04", "guest_moves_Å": 0.6, "film's_largest_move_Å": 1.7}, {"top_eV": 2.59, "neighbours_at_the_top_Å": "O 2.02, O 2.05, O 2.18, O 2.42", "next_site_eV": 1.85, "neighbours_there_Å": "O 1.90, O 2.03, O 2.25", "guest_moves_Å": 1.5, "film's_largest_move_Å": 1.4}, {"top_eV": 2.6, "neighbours_at_the_top_Å": "O 1.87, O 2.12, O 2.54, O 2.59", "next_site_eV": 0.89, "neighbours_there_Å": "O 1.91, O 1.98, O 2.50", "guest_moves_Å": 2.4, "film's_largest_move_Å": 1.1, "lesser_sites_passed": 1}, {"top_eV": 1.95, "neighbours_at_the_top_Å": "O 1.94, O 1.97, O 2.08", "next_site_eV": 0.34, "neighbours_there_Å": "O 1.97, O 2.05, O 2.10, O 2.64", "guest_moves_Å": 4.3, "film's_largest_move_Å": 1.8, "lesser_sites_passed": 3}, {"top_eV": 1.31, "neighbours_at_the_top_Å": "O 1.90, O 2.17, O 2.33", "next_site_eV": 0.91, "neighbours_there_Å": "O 1.90, O 2.23, O 2.33, O 2.52", "guest_moves_Å": 2.1, "film's_largest_move_Å": 1.9, "lesser_sites_passed": 2}], "film's_bonds_changed_at_the_end": {"broken": {"Si–O": 1, "Ti–O": 6}, "made": {"Ti–O": 4}}, "lasting_change_in_the_film_eV": -0.48}}, "cell 2": {"search": "10 paths that a learned potential proposed, 276 pulls and 17 bands met 183 sites and 43 converged saddles, in 13,325 force calls, of which the last 5,141 gained little or nothing.", "r²SCAN": {"lowest_site": {"film's_bonds_changed": {"broken": {"Ti–O": 2}, "made": {"Ti–O": 5}}, "neighbours_Å": "O 1.92, O 2.05, O 2.11", "guest's_Bader_charge_e": 2.1, "cell's_moment_μB": 0, "film's_strain_energy_eV": 6.98, "atoms_within_3.6_Å_of_the_guest_xyz": "O -0.22 -1.62 -1.02; O 2.00 -0.33 0.27; O -0.10 1.22 -1.72; O -2.78 0.40 -1.47; Si 2.92 0.60 1.30; O 2.02 1.66 2.11; O -2.73 -0.69 1.90; Si -0.55 -3.20 -1.06; O -0.47 -0.89 3.36; Si 0.08 2.81 -2.13"}, "highest_top": {"distance_from_the_lowest_site_Å": 3.2, "film's_bonds_changed_since_then": {"broken": {"Ti–O": 1}}, "neighbours_Å": "O 1.94, O 2.21, O 2.31, O 2.37", "guest's_Bader_charge_e": 2.05, "cell's_moment_μB": 0, "lowest_empty_level": {"over_the_film's_valence_edge_eV": 1.28, "share_on_the_guest": 0.59}, "film's_strain_energy_eV": 6.59, "atoms_within_3.6_Å_of_the_guest_xyz": "O 1.08 0.29 -1.58; O -0.42 1.96 0.93; O 0.74 -2.02 -0.84; O -1.92 1.06 -0.89; Si 1.47 -1.22 -2.12; Si -2.05 2.01 0.51; O -0.67 -2.58 1.33; Si 0.67 -3.03 0.51; O 1.67 1.39 2.40; O -0.65 -0.71 3.13; Si 0.31 2.28 2.43; O -2.78 1.11 1.58; Si -1.82 1.56 -2.51; O -0.49 2.46 -2.43; O 1.93 -2.68 1.43"}, "hops": [{"neighbours_at_the_top_Å": "O 1.94, O 2.21, O 2.31, O 2.37", "next_site_eV": 3.07, "neighbours_there_Å": "O 1.97, O 2.18, O 2.36, O 2.39", "guest_moves_Å": 4.0, "film's_largest_move_Å": 1.4, "lesser_sites_passed": 1}, {"top_eV": 3.26, "top_is": "the highest point of a pull or a band, as no saddle converged", "neighbours_at_the_top_Å": "O 2.01, O 2.23, O 2.33, O 2.50", "next_site_eV": 1.94, "neighbours_there_Å": "O 2.02, O 2.06, O 2.21", "guest_moves_Å": 1.6, "film's_largest_move_Å": 1.5}, {"top_eV": 2.21, "neighbours_at_the_top_Å": "O 1.95, O 2.07, O 2.52", "next_site_eV": 1.35, "neighbours_there_Å": "O 2.02, O 2.03, O 2.12", "guest_moves_Å": 2.1, "film's_largest_move_Å": 1.4, "lesser_sites_passed": 1}, {"top_eV": 2.35, "neighbours_at_the_top_Å": "O 1.98, O 2.12, O 2.21, O 2.61", "next_site_eV": 1.33, "neighbours_there_Å": "O 2.01, O 2.02, O 2.19, O 2.40", "guest_moves_Å": 2.0, "film's_largest_move_Å": 0.9, "lesser_sites_passed": 2}, {"top_eV": 2.7, "neighbours_at_the_top_Å": "O 1.98, O 2.09, O 2.17, O 2.62", "next_site_eV": 2.53, "neighbours_there_Å": "O 1.99, O 2.08, O 2.12, O 2.60", "guest_moves_Å": 2.0, "film's_largest_move_Å": 0.5}], "film's_bonds_changed_at_the_end": {"broken": {"Ti–O": 4}, "made": {"Ti–O": 5}}, "lasting_change_in_the_film_eV": 0.53}}}, "doubts": ["Some of these results are doubtful; see the notes after them."], "notes_on_the_results": {"doubts": ["In cell 1 the guest leaves the film damaged, so a lower way probably exists, which may be a collective one."]}, "run_times": ["further relaxations at one charge, in r²SCAN at the searches' cutoff, in our DFT code, 2 runs (109 atoms): 74 to 91 s each on one H100.", "a stretch of the search for hops, in r²SCAN at the searches' cutoff, in our DFT code, 4 runs (109 atoms): 483 to 999 s each on one H100.", "searches for saddles and their ends with a learned potential, and not DFT, 4 runs (109 atoms): 212 to 408 s each on one shared H100.", "saddles from proposed paths, in r²SCAN at the searches' cutoff, in our DFT code, 2 runs (109 atoms): 100 to 155 s each on one H100.", "bands that could complete a lower chain, in r²SCAN at the searches' cutoff, in our DFT code, 2 runs (109 atoms): 39 to 63 s each on one H100.", "single points in r²SCAN, with the search for lower states, in our DFT code, 8 runs (108 to 109 atoms): 303 to 1,065 s each on 8 vCPUs (AMD EPYC 9755).", "single points in r²SCAN, then r²SCAN+rVV10, then PBEsol, with the search for lower states, in our DFT code, 6 runs (109 atoms): 155 to 200 s each on 8 vCPUs (AMD EPYC 9755).", "single points in HSE06, then DD-PBE0, with the search for lower states, in our DFT code, 6 runs (109 atoms): 17 to 33 s each on one H100.", "relaxations of the film with the guest taken out, in r²SCAN at the searches' cutoff, in our DFT code, 2 runs (108 atoms): 565 to 775 s each on 4 vCPUs (AMD EPYC 9755)."]}